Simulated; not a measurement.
{"formula": "Sr4Zr3TiO12", "space_group": "P-1", "property": "point defect", "of": {"defect": "Al on Ti's site"}, "method": {"name": "r²SCAN supercell at one k-point, searched from several starting structures in PBEsol, relaxed in VASP, given its energies by single points in our DFT code, corrected for its size, and set against HSE06's band edges", "program": "VASP 6.6.1 for the supercells' structures, with our DFT code for their energies, our DFT code for the band edges and the permittivity, and pydefect 0.10.1 for the correction", "known_error": "Twenty-four acceptors' levels were 0.26 eV from measured ones on average, and mostly too deep, and localised holes were up to 0.8 eV too deep; formation energies were 0.5 eV off for Schottky and Frenkel pairs, nearly all in halides, and a like calculation of neutral oxygen vacancies was 0.8 eV off. All those tests but the oxygen vacancies' had VASP's energies for the supercells, and not our DFT code's. The cells weren't relaxed again in our DFT code, which would usually change the energies only slightly. A capture's relaxation and emission peak are more sensitive to that."}, "notes": ["Charges from +3 to −1 were calculated, in a supercell of 80 atoms whose images lie 11.5 Å apart. There, at one mean-value k-point, away from Γ, VASP relaxed 16 defect structures with PBEsol, and then, with r²SCAN, the best at each charge that the defect held. A relaxation stops, often at its first step in the second functional, once it is predicted to gain under 4 meV more in the first or 8 meV in the second, and that gain is counted. One that runs out of steps may have up to 50 meV left. The size correction (after Kumagai and Oba) uses a static permittivity of 65 to over 200 by axis.", "The remaining notes are on the crystal's structure and ground state.", "In a wide-gap oxide of Ti, V, Nb, Ta, Mo or W, the gap in r²SCAN is typically 0 to 15% below the measured edge of absorption, by our tests."], "caution": "Some of these results are doubtful; see the notes after them.", "values": {"host_band_gap_eV": 4.24, "stable_charges": [1, 0, -1], "further_charges_may_be_stable": true, "transition_levels": [{"charges": "+1/0", "above_valence_band_eV": null, "below_conduction_band_eV": null}, {"charges": "0/-1", "above_valence_band_eV": 0.97, "below_conduction_band_eV": 3.27, "kind": "hole localised at the defect"}], "formation_energy_with_fermi_level_at_valence_band_top_eV": {"+1": null, "0": 1.32, "-1": 2.3}, "formation_energy_with_fermi_level_in_mid_gap_eV": 0.18, "growth_for_these_energies": {"favours_the_defect": "most", "chemical_potentials_from_elements_at_0_K_eV": {"Al": -6.88, "Ti": -8.85}, "in_equilibrium_with": ["the phases into which the crystal would decompose, in its place", "O₂ gas at 1000 K and 1 bar", "solid SrTiO₃ from the Materials Project", "solid Sr₃Al₄O₉ (structure by analogy)", "solid Sr₄Ti₃O₁₀ from the Materials Project"]}, "unpaired_electrons": {"+1": null, "0": 1, "-1": 0}, "capture_of_a_carrier": {"charge_before": 0, "captures": "electron", "zero_phonon_line_eV": 3.26, "relaxation_energy_eV": 1.27, "mean_phonon_energy_meV": 54, "huang_rhys_factor": 23.3, "classical_barrier_to_nonradiative_capture_eV": 0.78, "emission_peak_if_radiative_eV": 2.0, "emission_width_at_300_K_eV": 0.7}}, "structure": {"cell": {"a": 5.736, "b": 5.742, "c": 8.138, "alpha": 89.94, "beta": 89.97, "gamma": 89.94}, "sites": [["Sr", "2i", 0.0022, 0.4805, 0.7416], ["Sr", "2i", 0.4975, 0.9778, 0.7421], ["Zr", "1a", 0, 0, 0], ["Zr", "1b", 0, 0, 0.5], ["Zr", "1e", 0.5, 0.5, 0], ["Ti", "1h", 0.5, 0.5, 0.5], ["O", "2i", 0.0636, 0.9849, 0.2511], ["O", "2i", 0.2023, 0.7017, 0.9663], ["O", "2i", 0.2417, 0.7264, 0.5309], ["O", "2i", 0.2735, 0.241, 0.5287], ["O", "2i", 0.2985, 0.2022, 0.9694], ["O", "2i", 0.4424, 0.4916, 0.2592]], "relaxed_in": "r²SCAN", "starting_structure": "a calculated one from the Materials Project"}, "ground_state": {"method": "r²SCAN", "program": "our DFT code", "energy_above_hull_meV_per_atom": 14, "magnetic_order": "none"}, "notes_on_the_results": {"notes": ["Aligned by the mean electrostatic potential, HSE06's valence-band top lies 0.73 eV below r²SCAN's, and its conduction-band bottom 0.40 eV above r²SCAN's, whose gap is 3.11 eV with the supercell's settings. Unless it is said below, a deep level stays put while those edges move, so its depth changes by that edge's shift.", "The formation energies and levels are from single points in our DFT code with r²SCAN, at the same k-point, on the structures that VASP relaxed: the perfect cell's and the defect's at charges of +3, +2, +1, 0 and −1, and also as the trapped hole distorts it. The elements' energies are our DFT code's too, as the chemical potentials are. The structures, the spins, the orbitals that decide which states count and the relaxation that follows a capture are VASP's. So are r²SCAN's own gap and band edges above, and the energy by which the perfect crystal traps a carrier, which therefore compares only roughly with the energies here.", "The level (+1/0) isn't settled, since if the localised hole comes out too deep, it comes out too near the valence band. At the level (0/−1) the hole is localised on a single O (one with 1 Al, 4 Sr and 1 Zr neighbours). Its energy is taken from the orbital that it empties, in the distorted cell with that orbital filled, since r²SCAN would spread it out, and moves with the valence-band top from r²SCAN to HSE06.", "At a charge of −1, it has 6 O at 1.97 Å, where Ti had 6 O at 1.99 Å. At a charge of +1, it has 6 O at 1.83 to 2.00 Å, where Ti had 6 O at 1.99 Å, and two O have formed a bond of 1.55 Å. At a charge of 0 the defect has the localised hole. 70% of its orbital is on one O, with 11% on another O nearby. The first O's bond to Al, of 1.97 Å, shortens by 0.03 Å, its bond to Zr, of 2.08 Å, lengthens by 0.27 Å, and its 4 bonds to Sr, of 2.56 to 3.10 Å, change by between −0.05 and +0.13 Å.", "These energies put the crystal 14 meV per atom above its competing phases of other formulas, which is within the functional's error, so it is taken as level with them, which narrows the chemical potentials' range or fixes them.", "At a charge of 0 the defect can capture an electron from the conduction-band bottom, which frees 3.26 eV. The atoms then move, by 3.0 amu^½ Å in mass-weighted distance, and give 1.27 eV to phonons, so the emission peaks at 2.00 eV. Of that relaxation, 0.41 eV is the correction for the cell's size, mostly for the ions' polarisation beyond it. The motion and its forces are only those within the cell. By the forces that set off that motion, the phonons' mean energy is 54 meV, and so the Huang–Rhys factor is 23. That makes the band 0.62 eV wide at half its height in the cold, and 0.70 eV at 300 K. The two states' parabolas cross 0.78 eV up, which is the classical barrier to capture without light. Any error in HSE06's gap passes into these energies. Stiff modes rule the phonons' mean energy, so the Huang–Rhys factor is a lower bound. The electron is taken from its band's edge, though by this method it first traps itself in this crystal, by 0.28 eV, which would lower the zero-phonon line by as much. In our tests in GaN, this method's emission peaks were 0.15 to 0.9 eV too low.", "A state at a charge of +2 isn't counted, since this method can't put a further, loosely held hole on the same footing as the trapped first one.", "By this method a hole also traps itself in the perfect crystal, by 0.68 eV, so no more than the rest of its depth binds it to the defect.", "O₂ is taken as no richer than at 1000 K and 1 bar, and all else is at 0 K. With the Fermi level less than 1.94 eV below the conduction-band bottom its energy is below zero, so it would form until it had pushed the Fermi level back.", "The charge 0 is stable by only 0.12 eV, which is within this method's error, so it may not be stable at all. This Al has no valence electron left to give once the defect's charge is −1, so at +1 the further holes are on the host's atoms. Only the nearest neighbours are listed, so longer bonds may be left out. In such a compound of Ti, HSE06's gap may be too wide as well as too narrow, and the levels' depths err with it. The edges' error also passes into the formation energies of charged states, and of those with a shallow or localised carrier.", "With two or more holes, this defect may have a lower structure than the search found, since two O atoms can then bond, and not every pair was tried. So the values that this is likeliest to change aren't given, and the others are for the structures that were found."]}, "run_times": {"this_property": ["Our DFT code, r²SCAN single point, 8 runs: from 22 s (20 atoms, 36 k-points) to 67 s (80 atoms, 1 k-point, spin-polarised) on 4 vCPUs (Intel Xeon), summing to 5.8 min.", "Our DFT code, HSE06 single point (20 atoms, 24 k-points): 62 s on 16 vCPUs (AMD EPYC).", "Our DFT code, r²SCAN single point with band energies, 2 runs (20 atoms, 64 k-points): 20 s (bands at 14 k-points) and 23 s (bands at 4 k-points) on 4 vCPUs (Intel Xeon).", "Our DFT code, r²SCAN DFPT Γ-point phonons, permittivity and Born charges with their ground state (20 atoms, 36 k-points, further k-points of its own for the field's response): 3.0 min on 4 vCPUs (Intel Xeon 6975P-C).", "Our DFT code, r²SCAN DFPT Γ-point phonons with their ground state (20 atoms, 150 k-points): 2.1 min on 16 vCPUs (AMD EPYC).", "pydefect, finite-size charge corrections, 24 runs: 2 to 6 s each on 4 vCPUs (AMD EPYC), summing to 68 s.", "Its runs, timed or not, include those on the perfect crystal, and any on an element, but not those behind its hull of competing phases."]}}